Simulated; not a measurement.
{"formula": "SrMn2As2", "space_group": "P-3m1", "property": "sound speeds, the Debye temperature, and rough estimates of the thermal conductivity", "method": {"name": "Christoffel's equation for sound, starting from the crystal as relaxed in BLYP", "program": "dft", "run_in": "BLYP", "by_quantity": ["Debye temperature, longitudinal speed of sound, transverse speed of sound: BLYP, from the elastic constants"], "in_general": "The elastic constants, from strained cells in the ground state's own method, give the speeds and the Debye temperature. Cahill's model gives the conductivity of a glass, and Slack's formula a rough one for the crystal, with no scattering calculated and the anharmonicity guessed from Poisson's ratio. In our test on 51 measured crystals, with r²SCAN's elastic constants, Slack's was typically off by a factor of 2.6, either way. The ground state's own program gives the stresses. Our own scripts fit the elastic constants to them, and apply the published formulas."}, "structure": {"cell": {"a": 4.319, "c": 7.372}, "sites": [["Sr", "1a", 0, 0, 0], ["Mn", "2d", "1/3", "2/3", 0.3892], ["As", "2d", "1/3", "2/3", 0.7243]], "relaxed_in": "BLYP", "starting_structure": "a calculated one from the Materials Project"}, "values": {"longitudinal_sound_speed_of_a_polycrystal_in_km/s": 4.27, "shear_sound_speed_of_a_polycrystal_in_km/s": 2.56, "Debye_mean_of_the_sound_speeds_in_km/s": 2.82, "highest_sound_speed_in_any_direction_in_km/s": 4.51, "lowest_sound_speed_in_any_direction_in_km/s": 2.24, "acoustic_impedance_of_a_polycrystal_in_MRayl": 20.7, "Debye_temperature_from_the_elastic_constants_in_K": 291, "least_lattice_thermal_conductivity_at_300_K_by_Cahill's_model_in_W/(m_K)": 0.6, "lattice_thermal_conductivity_at_300_K_by_Slack's_formula_in_W/(m_K)": null}, "notes_on_the_results": {"notes": ["Sound, from the elastic constants by the DFT code's BLYP: in a polycrystal 4.27 km/s lengthwise and 2.56 in shear, from a bulk modulus of 45.9 GPa, a shear modulus of 31.6 GPa and a density of 4.84 g/cm³. Its acoustic impedance is 20.7 MRayl.", "The three waves' speeds in km/s are 4.25, 2.83 and 2.24 along a; 4.51, 2.54 and 2.54 along c. Over all directions they range from 2.24 to 4.51.", "Debye temperature: 291 K, from a mean speed of 2.82 km/s, which is over the single crystal's directions and weights the slowest waves most.", "Cahill's model gives 0.60 W/(m K) at 300 K for the conductivity that its lattice would have as a glass, which is roughly the least that it could have.", "In BLYP it is a metal, whose electrons carry and scatter heat, so Slack's estimate is left out."]}, "run_times": {"this_calculation": ["BLYP relaxation in a fixed cell for the elastic constants, 5 runs (5 atoms, 2,304 k-points, spin-polarised): from 48 s (3 steps) to 4.5 min (4 steps) on 16 vCPUs, summing to 15 min."]}}